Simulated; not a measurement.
{"series": "Ions by the loss of H from FeH2(CO)ₙ, in the gas", "what_changes": "the number of CO ligands, n", "about": "These values are gathered from the members' own records, and the series may have further members that aren't given here. A pair of members is compared in the methods that have both. The methods disagree on it if two put it in opposite orders, each by more than any stated margin, and it's otherwise too close to tell if one is within that margin. Signs are counted likewise. A percentage is null where the mean size is within the margin. Agreement between methods doesn't show that they're right.", "quantities": [{"quantity": "the threshold at 0 K of dissociative attachment, with the electron on what is lost, in eV", "methods_and_checks": ["A threshold is the least energy that an electron has to bring for the parts at rest, with no barrier or resonance calculated, and a negative one means that the step gives out energy. Single points in PySCF, in a triple-zeta basis with diffuse functions (quadruple zeta for CCSD(T)), on ωB97X-D3(BJ) structures, with a shared spin–orbit shift and, unless the value is vertical, zero-point energy. A member may never have been made. Each ion has the lowest form that any start reached. Other isomers weren't searched for, and may lie lower. Thresholds of attachment aren't checked against measurements."], "members": [{"member": "e⁻ + FeH2 → FeH + H⁻", "note": "In the reference determinant of CCSD(T), FeH is a mixture of spins (⟨S²⟩ is 4.38, against 3.75 for a pure quartet), which makes CCSD(T) and B2GP-PLYP-D3(BJ) less sure.", "ωB97M-V": 1.96, "PBE0-D3(BJ)": 2.18, "r²SCAN-D4": 1.97, "B2GP-PLYP-D3(BJ)": 2.56, "CCSD(T)": 2.28}, {"member": "e⁻ + FeH2(CO) → FeH(CO) + H⁻", "note": "The methods disagree on the spin of FeH2(CO): the triplet is lower in r²SCAN-D4 and B2GP-PLYP-D3(BJ), by up to 0.25 eV. The relaxed FeH2(CO) is taken as the quintet in every method. In the reference determinant of B2GP-PLYP-D3(BJ), FeH(CO) is a mixture of spins (⟨S²⟩ is 4.07, against 3.75 for a pure quartet), which makes B2GP-PLYP-D3(BJ) less sure.", "ωB97M-V": 1.2, "PBE0-D3(BJ)": 1.1, "r²SCAN-D4": 0.92, "B2GP-PLYP-D3(BJ)": 0.93, "CCSD(T)": 1.14}, {"member": "e⁻ + FeH2(CO)2 → FeH(CO)2 + H⁻", "note": "The methods disagree on the spin of FeH(CO)2: the doublet is lower in r²SCAN-D4 and B2GP-PLYP-D3(BJ), by up to 0.33 eV. The relaxed FeH(CO)2 is taken as the quartet in every method. In the reference determinant of B2GP-PLYP-D3(BJ), FeH(CO)2 is a mixture of spins (⟨S²⟩ is 4.09, against 3.75 for a pure quartet), which makes B2GP-PLYP-D3(BJ) less sure.", "ωB97M-V": 1.73, "PBE0-D3(BJ)": 1.87, "r²SCAN-D4": 2.01, "B2GP-PLYP-D3(BJ)": 2.22, "CCSD(T)": 1.92}, {"member": "e⁻ + FeH2(CO)4 → FeH(CO)4 + H⁻", "ωB97M-V": 2.0, "PBE0-D3(BJ)": 2.03, "r²SCAN-D4": 2.08, "B2GP-PLYP-D3(BJ)": 2.17}], "agreement": {"margin": 0.05, "all methods": {"on_each_member's_sign": {"agree": 4, "disagree": 0}, "on_each_pair's_order": {"agree": 3, "disagree": 1, "too_close_to_tell": 2}}, "PBE0-D3(BJ) against ωB97M-V": {"on_each_member's_sign": {"agree": 4, "disagree": 0}, "on_each_pair's_order": {"agree": 5, "disagree": 0, "too_close_to_tell": 1}, "mean_difference": 0.0725, "mean_absolute_difference_as_percent_of_the_mean_size": 7.1, "mean_absolute_difference_in_changes_between_members_as_percent_of_their_mean_size": 40.7}, "r²SCAN-D4 against ωB97M-V": {"on_each_member's_sign": {"agree": 4, "disagree": 0}, "on_each_pair's_order": {"agree": 4, "disagree": 0, "too_close_to_tell": 2}, "mean_difference": 0.0225, "mean_absolute_difference_as_percent_of_the_mean_size": 9.4, "mean_absolute_difference_in_changes_between_members_as_percent_of_their_mean_size": 66.5}, "B2GP-PLYP-D3(BJ) against ωB97M-V": {"on_each_member's_sign": {"agree": 4, "disagree": 0}, "on_each_pair's_order": {"agree": 4, "disagree": 0, "too_close_to_tell": 2}, "mean_difference": 0.248, "mean_absolute_difference_as_percent_of_the_mean_size": 22.2, "mean_absolute_difference_in_changes_between_members_as_percent_of_their_mean_size": 111.4}, "CCSD(T) against ωB97M-V": {"on_each_member's_sign": {"agree": 3, "disagree": 0}, "on_each_pair's_order": {"agree": 3, "disagree": 0}, "mean_difference": 0.15, "mean_absolute_difference_as_percent_of_the_mean_size": 11.7, "mean_absolute_difference_in_changes_between_members_as_percent_of_their_mean_size": 50.0}}}, {"quantity": "the threshold at 0 K of dissociative ionisation, in eV", "methods_and_checks": ["A threshold is the least energy that an electron has to bring for the parts at rest, with no barrier or resonance calculated, and a negative one means that the step gives out energy. Single points in PySCF, in a triple-zeta basis with diffuse functions (quadruple zeta for CCSD(T)), on ωB97X-D3(BJ) structures, with a shared spin–orbit shift and, unless the value is vertical, zero-point energy. A member may never have been made. Each ion has the lowest form that any start reached. Other isomers weren't searched for, and may lie lower. The check that follows covers only the members that are marked as within it. On 16 measured thresholds of dissociative ionisation (of halomethanes, three hydrides and three carbonyls), ωB97M-V is off by a mean of 0.25 eV (2.1%), which passes the limit of 3% that was set beforehand, as do its trends."], "members": [{"member": "e⁻ + FeH2 → FeH⁺ + H + 2 e⁻", "ωB97M-V": 10.34, "PBE0-D3(BJ)": 10.24, "r²SCAN-D4": 10.33, "B2GP-PLYP-D3(BJ)": 10.27, "CCSD(T)": 10.4}, {"member": "e⁻ + FeH2(CO) → FeH(CO)⁺ + H + 2 e⁻", "note": "The methods disagree on the spin of FeH2(CO): the triplet is lower in r²SCAN-D4 and B2GP-PLYP-D3(BJ), by up to 0.25 eV. The relaxed FeH2(CO) is taken as the quintet in every method.", "ωB97M-V": 9.61, "PBE0-D3(BJ)": 9.57, "r²SCAN-D4": 9.92, "B2GP-PLYP-D3(BJ)": 9.44, "CCSD(T)": 9.65}, {"member": "e⁻ + FeH2(CO)2 → FeH(CO)2⁺ + H + 2 e⁻", "note": "The quintet of FeH(CO)2⁺ lies too close to its triplet to be sure of its spin. In the reference determinant of B2GP-PLYP-D3(BJ), FeH(CO)2⁺ is a mixture of spins (⟨S²⟩ is 2.18, against 2.00 for a pure triplet), which makes B2GP-PLYP-D3(BJ) less sure. Its own record has more doubts.", "ωB97M-V": 9.81, "PBE0-D3(BJ)": 9.91, "r²SCAN-D4": 10.23, "B2GP-PLYP-D3(BJ)": 9.9, "CCSD(T)": 9.91}, {"member": "e⁻ + FeH2(CO)4 → FeH(CO)4⁺ + H + 2 e⁻", "ωB97M-V": 10.44, "PBE0-D3(BJ)": 10.71, "r²SCAN-D4": 11.18, "B2GP-PLYP-D3(BJ)": 11.68}], "agreement": {"margin": 0.05, "all methods": {"on_each_member's_sign": {"agree": 4, "disagree": 0}, "on_each_pair's_order": {"agree": 6, "disagree": 0}}, "PBE0-D3(BJ) against ωB97M-V": {"on_each_member's_sign": {"agree": 4, "disagree": 0}, "on_each_pair's_order": {"agree": 6, "disagree": 0}, "mean_difference": 0.0575, "mean_absolute_difference_as_percent_of_the_mean_size": 1.3, "mean_absolute_difference_in_changes_between_members_as_percent_of_their_mean_size": 41.4}, "r²SCAN-D4 against ωB97M-V": {"on_each_member's_sign": {"agree": 4, "disagree": 0}, "on_each_pair's_order": {"agree": 6, "disagree": 0}, "mean_difference": 0.365, "mean_absolute_difference_as_percent_of_the_mean_size": 3.7, "mean_absolute_difference_in_changes_between_members_as_percent_of_their_mean_size": 78.1}, "B2GP-PLYP-D3(BJ) against ωB97M-V": {"on_each_member's_sign": {"agree": 4, "disagree": 0}, "on_each_pair's_order": {"agree": 6, "disagree": 0}, "mean_difference": 0.272, "mean_absolute_difference_as_percent_of_the_mean_size": 3.9, "mean_absolute_difference_in_changes_between_members_as_percent_of_their_mean_size": 145.4}, "CCSD(T) against ωB97M-V": {"on_each_member's_sign": {"agree": 3, "disagree": 0}, "on_each_pair's_order": {"agree": 3, "disagree": 0}, "mean_difference": 0.0667, "mean_absolute_difference_as_percent_of_the_mean_size": 0.7, "mean_absolute_difference_in_changes_between_members_as_percent_of_their_mean_size": 8.2}}}, {"quantity": "the threshold at 0 K of dissociative attachment, with the electron on what remains, in eV", "methods_and_checks": ["A threshold is the least energy that an electron has to bring for the parts at rest, with no barrier or resonance calculated, and a negative one means that the step gives out energy. Single points in PySCF, in a triple-zeta basis with diffuse functions (quadruple zeta for CCSD(T)), on ωB97X-D3(BJ) structures, with a shared spin–orbit shift and, unless the value is vertical, zero-point energy. A member may never have been made. Each ion has the lowest form that any start reached. Other isomers weren't searched for, and may lie lower. Thresholds of attachment aren't checked against measurements."], "members": [{"member": "e⁻ + FeH2 → FeH⁻ + H", "ωB97M-V": 2.03, "PBE0-D3(BJ)": 1.94, "r²SCAN-D4": 1.73, "B2GP-PLYP-D3(BJ)": 2.22, "CCSD(T)": 2.07}, {"member": "e⁻ + FeH2(CO) → FeH(CO)⁻ + H", "note": "The methods disagree on the spin of FeH2(CO): the triplet is lower in r²SCAN-D4 and B2GP-PLYP-D3(BJ), by up to 0.25 eV. The relaxed FeH2(CO) is taken as the quintet in every method. CCSD(T) is unsure, since its triples move it by 0.62 eV for this value. Its own record has more doubts.", "ωB97M-V": 1.12, "PBE0-D3(BJ)": 0.88, "r²SCAN-D4": 0.7, "B2GP-PLYP-D3(BJ)": 1.22, "CCSD(T)": 0.8}, {"member": "e⁻ + FeH2(CO)2 → FeH(CO)2⁻ + H", "note": "In ωB97M-V, FeH(CO)2⁻ is a mixture of spins (⟨S²⟩ is 2.54, against 2.00 for a pure triplet), and no energy is corrected for that.", "ωB97M-V": 1.01, "PBE0-D3(BJ)": 0.75, "r²SCAN-D4": 0.49, "B2GP-PLYP-D3(BJ)": 1.12, "CCSD(T)": 0.78}, {"member": "e⁻ + FeH2(CO)4 → FeH(CO)4⁻ + H", "note": "ωB97M-V lies 0.39 eV outside the other functionals' range for this value, so the main value is unsure. In smaller compounds of transition metals where it did so, CCSD(T) usually lay towards the others. The double hybrid lies 1.33 eV outside the other functionals' range for this value. Either side may be wrong, as where one determinant describes a species badly.", "ωB97M-V": 0.54, "PBE0-D3(BJ)": 0.15, "r²SCAN-D4": -0.05, "B2GP-PLYP-D3(BJ)": -1.38}], "agreement": {"margin": 0.05, "all methods": {"on_each_member's_sign": {"agree": 3, "disagree": 1}, "on_each_pair's_order": {"agree": 5, "disagree": 0, "too_close_to_tell": 1}}, "PBE0-D3(BJ) against ωB97M-V": {"on_each_member's_sign": {"agree": 4, "disagree": 0}, "on_each_pair's_order": {"agree": 6, "disagree": 0}, "mean_difference": -0.245, "mean_absolute_difference_as_percent_of_the_mean_size": 20.9, "mean_absolute_difference_in_changes_between_members_as_percent_of_their_mean_size": 20.1}, "r²SCAN-D4 against ωB97M-V": {"on_each_member's_sign": {"agree": 3, "disagree": 0, "too_close_to_tell": 1}, "on_each_pair's_order": {"agree": 6, "disagree": 0}, "mean_difference": -0.458, "mean_absolute_difference_as_percent_of_the_mean_size": 38.9, "mean_absolute_difference_in_changes_between_members_as_percent_of_their_mean_size": 21.2}, "B2GP-PLYP-D3(BJ) against ωB97M-V": {"on_each_member's_sign": {"agree": 3, "disagree": 1}, "on_each_pair's_order": {"agree": 6, "disagree": 0}, "mean_difference": -0.38, "mean_absolute_difference_as_percent_of_the_mean_size": 49.4, "mean_absolute_difference_in_changes_between_members_as_percent_of_their_mean_size": 138.4}, "CCSD(T) against ωB97M-V": {"on_each_member's_sign": {"agree": 3, "disagree": 0}, "on_each_pair's_order": {"agree": 2, "disagree": 0, "too_close_to_tell": 1}, "mean_difference": -0.17, "mean_absolute_difference_as_percent_of_the_mean_size": 14.2, "mean_absolute_difference_in_changes_between_members_as_percent_of_their_mean_size": 35.3}}}]}